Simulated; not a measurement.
{"formula": "Mn6Fe6GeSi3", "space_group": "R-3m", "property": "relaxed structure and formation energy", "method": {"name": "r²SCAN", "program": "dft", "known_error": "On magnetic metals in our tests, it missed measured formation enthalpies by 0.08 eV per atom and volumes by 2% on average. Its competing phases and elements may have used any of our builds. Put on one zero, their energies agreed within 0.13 meV per atom in nine of ten, but about one magnetic run in fifty ended in another state."}, "notes": ["A learned potential took the relaxation's first steps, and DFT finished it. No distortion of lower symmetry was looked for, except any that an order of spins or orbitals brings, so the crystal may be unstable against one.", "The hull is built from a list of measured and predicted phases of these elements, in the same method. Most of those were relaxed by a learned potential and then loosely by DFT, which in a few left the potential's cell as it was.", "In our tests the cohesive energies of 22 transition metals missed by 0.4 eV per atom on average, and a compound carries its elements' errors in proportion.", "The states at the Fermi level are averaged over about 0.1 eV.", "A label such as Mn1 counts that element's sites, in the structure's order.", "Our list of phases has no other structure of this formula, so none was compared.", "r²SCAN puts the magnetic metals Cr, Fe and Co too low in energy beside many of their compounds, so one that has been made can seem unstable, most of all where that element is among its competing phases. In our tests, the formation energies of CoSb, Co₂P, Zr₂Co, HfCo₂, FeGe, FeSi and Cr₃Si lay about 0.1 to 0.2 eV per atom above measured ones, but those of Pt's alloys with Cr or Fe (CrPt₃, FePt, FePt₃ and Fe₃Pt) lay about as far below.", "r²SCAN can give a metal moments that are too large, or that the real one lacks, and can choose the wrong order."], "structure": {"cell": {"a": 3.998, "c": 39.276}, "sites": [["Mn", "6c", 0, 0, 0.0638], ["Mn", "6c", 0, 0, 0.1257], ["Mn", "6c", 0, 0, 0.3738], ["Fe", "6c", 0, 0, 0.1865], ["Fe", "6c", 0, 0, 0.3106], ["Fe", "6c", 0, 0, 0.437], ["Ge", "3a", 0, 0, 0], ["Si", "3b", 0, 0, 0.5], ["Si", "6c", 0, 0, 0.2466]], "relaxed_in": "r²SCAN", "before_relaxation": {"source": "a calculated one, made by putting other elements into a structure from the Materials Project or the Crystallography Open Database and relaxing it with the learned potential PET-OMat", "space_group": "R-3m", "cell": {"a": 3.973, "c": 38.96}, "sites": [["Mn", "6c", 0, 0, 0.0635], ["Mn", "6c", 0, 0, 0.1252], ["Mn", "6c", 0, 0, 0.376], ["Fe", "6c", 0, 0, 0.1874], ["Fe", "6c", 0, 0, 0.3115], ["Fe", "6c", 0, 0, 0.4378], ["Ge", "3a", 0, 0, 0], ["Si", "3b", 0, 0, 0.5], ["Si", "6c", 0, 0, 0.249]]}}, "values": {"formation_energy_eV_per_atom": -0.15, "energy_above_hull_meV_per_atom": 87, "cohesive_energy_eV_per_atom": 4.23, "band_gap_eV": 0.0, "states_at_fermi_level_per_eV_per_atom": 0.44, "unenhanced_sommerfeld_coefficient_mJ_per_K2_per_mol_of_atoms": 1.03, "density_g_per_cm3": 7.53, "volume_Å3_per_atom": 11.33, "magnetic_order": "antiferromagnetic", "kind_of_order_is_decided_in_this_method": true, "net_moment_μB_per_formula_unit": 0.0, "dimensions_of_bonding": 3, "is_polar": false, "nearest_neighbours_Å": {"Fe–Si": 2.36, "Mn–Fe": 2.39, "Mn–Mn": 2.43, "Fe–Ge": 2.48}, "neighbours": {"Mn1": "4 Mn (1 at 2.43 and 3 at 2.48 Å), 3 Si at 2.48 Å, 1 Ge at 2.50 Å and 6 Fe (3 at 2.79 and 3 at 2.82 Å)", "Mn2": "7 Fe (1 at 2.39, 3 at 2.45 and 3 at 2.47 Å), 1 Mn at 2.43 Å and 6 Si (3 at 2.77 and 3 at 2.81 Å)", "Mn3": "5 Fe (3 at 2.41 and 2 at 2.48 Å), 3 Mn at 2.48 Å and 3 Ge at 2.80 Å", "Fe1": "4 Si (1 at 2.36 and 3 at 2.44 Å), 4 Mn (1 at 2.39 and 3 at 2.45 Å) and 6 Fe (3 at 2.79 and 3 at 2.86 Å)", "Fe2": "7 Mn (3 at 2.41, 1 at 2.48 and 3 at 2.82 Å), 3 Ge at 2.48 Å, 1 Si at 2.51 Å and 3 Fe at 2.92 Å", "Fe3": "4 Si (3 at 2.40 and 1 at 2.47 Å), 7 Mn (3 at 2.47, 1 at 2.48 and 3 at 2.79 Å) and 3 Fe at 2.86 Å", "Ge": "6 Fe at 2.48 Å and 8 Mn (2 at 2.50 and 6 at 2.80 Å)", "Si1": "8 Fe (6 at 2.44 and 2 at 2.47 Å) and 6 Mn at 2.81 Å", "Si2": "5 Fe (1 at 2.36, 3 at 2.40 and 1 at 2.51 Å) and 6 Mn (3 at 2.48 and 3 at 2.77 Å)"}, "shortest_distances_of_other_pairs_Å": {"Si–Si": 3.9, "Ge–Ge": 4.0}, "lowest_mixture_of_other_formulas": [{"formula": "MnFeSi", "space_group": "Pnma", "share_of_atoms": 0.5, "formation_energy_eV_per_atom": -0.352, "structure_is_by_analogy": true}, {"formula": "Fe10Si", "space_group": "C2/m", "share_of_atoms": 0.229, "formation_energy_eV_per_atom": -0.097, "structure_is_by_analogy": true}, {"formula": "Mn4Ge", "space_group": "I4/m", "share_of_atoms": 0.174, "formation_energy_eV_per_atom": -0.132, "structure_is_from": "our own calculations"}, {"formula": "Mn5Ge2", "space_group": "Ibam", "share_of_atoms": 0.097, "formation_energy_eV_per_atom": -0.169, "structure_is_from": "the Materials Project"}], "energy_above_that_mixture_meV_per_atom": 87}, "notes_on_the_results": {"notes": ["The formation energy is relative to antiferromagnetic δ-Mn (lower in r²SCAN than its usual form), ferromagnetic bcc Fe, diamond Ge and diamond Si."]}, "run_times": {"relaxation_and_ground_state": ["The learned potential PET-OMat, first guess at the structure, which DFT may not use (16 atoms): 9 s on 4 vCPUs (AMD EPYC).", "r²SCAN single point, 53 runs (16 atoms, spin-polarised): from 22 s (64 k-points) to 95 s (196 k-points, light settings) on 4 vCPUs (AMD EPYC), summing to 40 min.", "r²SCAN single point, 25 runs (spin-polarised): from 7 s (32 atoms, 100 k-points, light settings) to 61 s (32 atoms, 315 k-points) on 16 vCPUs (AMD EPYC), summing to 8.7 min.", "r²SCAN relaxation, 10 runs (spin-polarised): from 20 s (16 atoms, 256 k-points, 7 steps) to 72 s (32 atoms, 120 k-points, 8 steps) on 16 vCPUs (AMD EPYC), summing to 5.3 min.", "r²SCAN single point with band energies (32 atoms, 361 k-points, bands at 72 k-points, spin-polarised): 63 s on 16 vCPUs (AMD EPYC).", "Together these used 6.7 vCPU-hours."]}}